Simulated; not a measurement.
{"formula": "RhSi", "space_group": "P2_1/c", "property": "electric field gradients and quadrupole couplings", "method": {"name": "r²SCAN", "program": "dft", "known_error": "In our tests on 74 crystals, 83 quadrupole couplings of various elements lay typically 10% from the measured ones, and within 25% four times in five, though small ones can be far off."}, "notes": ["The gradients are for atoms at rest. Vzz is the tensor's principal value of largest size.", "The remaining notes are on the crystal's structure and ground state.", "A real form can lie above another if it is made at high pressure or temperature. DFT can also misrank two forms, as r²SCAN puts rutile above anatase, and hcp Co above bcc."], "caution": "Some of these results are doubtful; see the notes after them.", "values": {"sites": {"Rh": {"Vzz_1e21_V_per_m2": 4.56, "asymmetry": 0.95, "Vzz_axis": "at 31° to its shortest bond (to Si)"}, "Si": {"Vzz_1e21_V_per_m2": -2.97, "asymmetry": 0.86}}}, "structure": {"cell": {"a": 4.563, "b": 4.567, "c": 5.584, "beta": 114.92}, "sites": [["Rh", "4e", 0.2, 0.1432, 0.3802], ["Si", "4e", 0.2851, 0.646, 0.5555]], "relaxed_in": "r²SCAN", "starting_structure": "a measured one from the Crystallography Open Database"}, "ground_state": {"method": "r²SCAN", "program": "dft", "energy_above_hull_meV_per_atom": 24, "magnetic_order": "none"}, "notes_on_the_results": {"notes": ["By Löwdin's projections, Rh's d orbitals hold 8.40 electrons, and dxy + dx²−y² − (dxz + dyz)/2 − dz² is +0.02, with z along the axis of Vzz. These counts move charge from anions to cations, so they compare only between sites with like neighbours, and to about 0.03 electron. A positive imbalance makes Vzz more positive, but uneven p orbitals, which aren't counted, often outweigh it.", "At Si, a coarser mesh of k-points may change the gradient by up to a quarter, or by 0.04 × 10²¹ V/m² where it is small.", "Where the asymmetry is near 1, Vzz's sign and axis say little.", "The remaining notes are on the crystal's structure and ground state.", "The crystal lies 24 meV per atom above another structure of this formula, one from the Materials Project in space group Pnma."]}, "run_times": {"this_property": ["r²SCAN single point with electric field gradients, 2 runs (8 atoms): 13 s (1,728 k-points) and 25 s (3,900 k-points) on 16 vCPUs (AMD EPYC).", "r²SCAN single point (8 atoms, 864 k-points): 11 s on 16 vCPUs (AMD EPYC).", "Together these used 13 vCPU-minutes."]}}